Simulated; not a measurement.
{"formula": "CrIrAl2", "space_group": "Fm-3m", "property": "orbital make-up of the electronic states", "method": {"name": "r²SCAN, with Löwdin's projections of the states", "program": "our DFT code", "known_error": "In our tests on 61 crystals, our DFT code and VASP agreed within 0.05 eV on a centre and 1 point on a share nine times in ten, but another choice of orbitals often changes a share by 10 to 60% of itself, and typically moves a centre by 0.1 eV, or by 0.3 for an early metal's d and 0.7 for a metal's p."}, "notes": ["Our DFT code projects the states on free atoms' orbitals, made orthogonal by Löwdin's method, and our own script averages over energy, so counts and shares are approximate.", "A shell's centre is the mean energy of the middle 80% of its filled states, over all its element's atoms, and its marks are the means around their 10% and 90% points. Its count includes its share of the bonds, so a formally empty shell has one too.", "Energies are from the Fermi level, and states are counted down to −12 eV, or −17 for Cr 3d and Al 3p. A shell may have gaps between its marks, so its centre is a mean and needn't be a level. Weight in a distant band can pull a mark far out, and the centre too.", "Densities of states are of both spins, and are converged to about 5%, except beside narrow peaks and in dips. Those at the Fermi level are averaged over about 0.1 eV, so beside a steep edge they take in its tail.", "The rest of the states lies in shells that aren't named, such as most elements' outer s, or in no orbital, as between the atoms. Most metals' empty p shells aren't projected on, so their neighbours' counts and shares take in part of that weight.", "These states are calculated without spin–orbit coupling, which would split Ir 5d.", "The remaining notes are on the crystal's structure and ground state.", "r²SCAN can give a metal moments that are too large, or that the real one lacks, and can choose the wrong order."], "values": {"filled_shells": {"Cr 3d": {"electrons_per_atom": 5.2, "centre_eV": -2.99, "lower_mark_eV": -5.7, "upper_mark_eV": -1.5}, "Ir 5d": {"electrons_per_atom": 8.2, "centre_eV": -3.99, "lower_mark_eV": -6.2, "upper_mark_eV": -2.0}, "Al 3p": {"electrons_per_atom": 2.2, "centre_eV": -4.9, "lower_mark_eV": -8.7, "upper_mark_eV": -1.8}}, "states_at_the_fermi_level_per_eV_per_atom": 0.33, "mean_states_per_eV_per_atom_in_ranges_from_the_fermi_level": {"−1.5 to 0 eV": 0.2, "−0.3 to 0 eV": 0.21, "0 to 0.3 eV": 0.44, "0 to 1.5 eV": 0.73}, "shares_at_the_fermi_level_percent": {"Cr 3d": 48, "Ir 5d": 26, "Al 3p": 16, "the rest": 10}, "states_at_the_fermi_level_per_eV_per_atom_of_its_element": {"Cr 3d": 0.63, "Ir 5d": 0.34, "Al 3p": 0.1}}, "structure": {"cell": {"a": 6.035}, "sites": [["Cr", "4a", 0, 0, 0], ["Ir", "4b", 0.5, 0.5, 0.5], ["Al", "8c", 0.25, 0.25, 0.25]], "relaxed_in": "r²SCAN", "starting_structure": "a calculated one from the Alexandria database"}, "ground_state": {"method": "r²SCAN", "program": "our DFT code", "energy_above_hull_meV_per_atom": 0, "magnetic_order": "ferromagnetic"}, "notes_on_the_results": {"notes": ["Within 1.5 eV of the Fermi level the density of states, per eV and atom and averaged over about 0.1 eV, is highest (1.49) at +0.80 eV. It stays above half of that from +0.63 to +1.18 eV. Within 1.5 eV of the Fermi level it is lowest (0.12) at −0.40 eV."]}, "run_times": {"this_property": ["Our DFT code, r²SCAN single point with density of states (4 atoms, 10×10×10 k-mesh, 19×19×19 k-mesh for the density of states, spin-polarised): 18 s on 4 vCPUs (AMD EPYC)."]}}